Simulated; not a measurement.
{"material": "amorphous SiO₂/largely crystalline HfO₂ with an oxide layer of 75% Po and 25% Ga", "family": "dipole layers between amorphous silica and largely crystalline hafnia", "design": {"dopant": "Po", "codopant": "Ga", "share": 25}, "added_cations_1e14_per_cm2": {"Ga": 1.81, "Po": 5.44}, "method": "Learned potentials made this structure. NEP89 quenched the two films, and PET-MAD relaxed them, and then, with every mass set to 25 u, melted the middle of the stack at 5000 K, held it at 3200 K for 4.5 ps, cooled it to 1400 K in 9 ps and then to 100 K, and relaxed it. r²SCAN at 500 eV (PAW, Γ point, dipole correction) then relaxed it for up to 12 steps, towards 0.12 eV/Å. Atoms tagged 0 stayed where the potentials put them, and those tagged 2 moved as one body. The undoped stacks' and crystalline oxides' values were calculated beforehand in the DFT code, with the same PAW files. A threshold shift is the vacuum step of a blank, which is the same stack with a layer of HfO₂, less this stack's.", "check_against_measurements": "This method missed its check: for six elements, differences between mean shifts were 0.32 V off, where 0.25 was allowed and predicting no change gives 0.44. That supports a large change's direction, and not its size. The other quantities are unchecked. No measured shift was compared for Ga. No measured shift was compared for Po.", "limits": "There is no silicon channel, gate metal or fixed charge, and the layer was put at the interface by hand. The potentials have no explicit long-range electrostatics. PET-MAD's energies favour large dipoles more than r²SCAN's do, so it probably exaggerates differences between layers. The slab's free faces can set its gap. The melt's height is fixed by an assumed volume for each oxide, which the added thickness mostly repeats.", "note": "This is one small glass. Its step scatters from glass to glass by 0.6 to 1.2 V, depending on the layer, so only the mean of many is a prediction. A state's shares are as the DFT code divides it among the atoms, and another division would give other shares.", "zero_of_the_shifts": "The blank only adds HfO₂ to HfO₂, which should shift nothing, yet its vacuum step lies 0.26 ± 0.05 V from that of the stack with no layer, for an unknown cause. So the zero of these shifts is unsure by about that much, and those from the blank were mostly more negative than the measured ones.", "threshold_shift_of_all_cells_V": {"mean": -0.705, "standard_error": 0.066, "cells": 123, "mean_from_the_stack_with_no_layer": -0.446}, "r2SCAN": {"vacuum_step_hafnia_less_silica_eV": -2.079, "slab_gap_eV": 2.955, "highest_filled_state_shares": {"O": 0.92, "Si": 0.03, "Hf": 0.0, "Po": 0.04, "Ga": 0.0}, "lowest_empty_state_shares": {"O": 0.48, "Si": 0.01, "Hf": 0.04, "Po": 0.47, "Ga": 0.0}, "threshold_shift_V": 0.789, "largest_force_left_eV_per_angstrom": 0.111, "dopants": {"Ga": {"effective_coordination_number": 4.47, "oxygen_bond_angstrom": 1.905, "share_of_its_oxygens_on_Si": 0.5, "share_of_its_oxygens_on_Hf": 0.4}, "Po": {"effective_coordination_number": 3.65, "oxygen_bond_angstrom": 2.08, "share_of_its_oxygens_on_Si": 0.57, "share_of_its_oxygens_on_Hf": 0.43}}, "Si_O_Si_bridges": 39, "oxygens_on_one_Si": 18, "O_O_bonds": 0}, "structure_from_the_learned_potentials": {"cell_angstrom": [10.5, 10.5, 29.0], "elements": "O Si O Si O O O Si Si Si Si O O O O O O O Si O O O O O O O O Si Si O O O Si Si Si Si O O O O O Si O Si Si O O Si O O O Si Si Si O O Si O O O O O O O O O O Si Si O O Si O O O Hf Hf O O O O Hf Hf O O Hf O O O Hf Hf O Hf O O O O O O Hf Hf Hf O Hf Hf O O O O O O O O O Hf Hf Hf O O O O Hf Hf O O O Hf O O Hf O Hf Hf O Hf O O O O Hf O O O O Po Po Po Ga O Po O O O Po O O O Po O O O O O O O O Ga", "tags": "00011100100010000111001100100010110000110000111000011111110011111011111012211122112222122111112111222211121111111112222122222211112121212212222211111111111111111111111", "positions_angstrom": [[5.39, 8.342, 5.644], [2.246, 3.444, 5.728], [2.34, 6.485, 7.712], [10.122, 10.477, 11.668], [9.048, 5.35, 10.447], [6.118, 8.881, 14.654], [1.194, 2.421, 5.01], [0.856, 8.887, 6.226], [7.635, 4.817, 9.851], [4.861, 2.137, 6.342], [2.404, 6.354, 6.083], [0.125, 1.775, 7.335], [8.974, 9.373, 14.87], [1.341, 10.381, 5.789], [5.27, 7.155, 7.959], [6.27, 3.005, 6.354], [5.158, 4.375, 8.202], [2.959, 3.559, 9.682], [1.115, 9.017, 16.891], [6.074, 6.789, 12.472], [3.773, 2.955, 5.435], [7.704, 4.504, 8.238], [9.773, 9.776, 10.219], [3.817, 5.988, 11.262], [3.962, 6.274, 5.714], [1.108, 8.76, 7.824], [2.352, 7.989, 10.001], [6.443, 4.4, 7.207], [5.823, 9.786, 6.257], [7.312, 9.922, 5.668], [7.414, 0.297, 10.143], [1.628, 7.661, 5.488], [5.294, 6.654, 11.046], [6.088, 2.956, 11.55], [0.986, 2.712, 8.315], [5.941, 8.342, 8.815], [6.418, 5.698, 6.215], [5.719, 9.681, 7.886], [1.179, 9.611, 15.325], [7.585, 0.255, 16.656], [4.353, 1.982, 7.893], [0.433, 1.247, 5.832], [5.031, 0.62, 5.784], [8.786, 10.09, 6.221], [7.613, 8.402, 15.05], [5.216, 8.08, 10.253], [4.003, 8.484, 12.833], [1.553, 7.498, 8.725], [9.752, 8.802, 5.958], [9.444, 0.815, 5.369], [1.853, 4.984, 5.392], [2.397, 5.781, 12.068], [0.093, 5.213, 9.936], [5.209, 9.378, 13.362], [0.754, 3.846, 16.263], [3.62, 4.137, 19.422], [7.246, 0.302, 11.759], [5.107, 2.563, 10.332], [0.121, 3.906, 8.962], [8.699, 10.322, 7.837], [7.566, 8.382, 9.131], [6.363, 5.77, 10.171], [5.5, 3.96, 12.692], [0.278, 6.604, 9.168], [5.376, 2.638, 15.388], [2.088, 3.343, 7.326], [1.165, 5.072, 11.188], [8.401, 9.791, 9.313], [4.347, 3.19, 8.996], [7.414, 3.536, 10.819], [6.317, 9.595, 12.21], [5.295, 6.881, 6.357], [6.175, 7.454, 20.341], [7.789, 0.476, 23.986], [7.461, 9.226, 22.173], [7.219, 7.5, 18.4], [7.377, 0.371, 18.759], [8.916, 0.648, 20.098], [10.23, 0.481, 23.935], [4.932, 9.232, 21.976], [0.521, 7.537, 20.293], [4.224, 4.165, 14.677], [1.098, 3.976, 22.461], [2.538, 3.975, 23.988], [4.979, 7.481, 23.935], [8.934, 5.726, 23.561], [8.164, 7.209, 14.058], [7.789, 3.976, 23.99], [2.211, 2.226, 22.174], [7.432, 3.921, 18.393], [10.057, 5.59, 16.694], [6.218, 5.65, 18.379], [10.14, 2.271, 19.78], [6.092, 0.521, 20.347], [2.539, 0.475, 23.988], [7.611, 7.755, 16.514], [10.142, 5.404, 14.579], [3.647, 0.389, 19.917], [7.461, 2.228, 22.174], [3.683, 5.726, 23.562], [3.684, 9.225, 23.561], [6.348, 3.978, 22.463], [10.44, 9.669, 17.83], [10.317, 5.634, 19.874], [10.106, 9.36, 19.866], [2.211, 9.226, 22.173], [8.837, 2.037, 18.028], [9.022, 6.422, 18.52], [8.268, 8.97, 19.259], [3.539, 2.007, 17.978], [1.059, 2.096, 18.312], [8.902, 3.994, 19.746], [1.785, 7.206, 12.585], [9.334, 2.418, 14.711], [4.783, 2.246, 19.752], [1.097, 0.476, 22.462], [8.935, 2.227, 23.563], [10.23, 3.982, 23.932], [10.184, 2.233, 21.977], [8.4, 4.524, 16.795], [7.789, 7.476, 23.987], [1.098, 7.476, 22.459], [8.934, 9.226, 23.562], [2.538, 7.475, 23.986], [10.182, 9.235, 21.976], [10.182, 5.735, 21.976], [4.665, 9.101, 19.873], [0.332, 1.424, 11.781], [3.705, 7.382, 19.629], [4.816, 5.739, 19.876], [2.211, 5.725, 22.173], [2.35, 3.766, 17.816], [6.348, 7.476, 22.462], [0.865, 3.914, 20.41], [6.348, 0.476, 22.461], [0.627, 7.479, 16.485], [7.461, 5.725, 22.175], [10.23, 7.481, 23.932], [2.436, 9.595, 17.664], [3.684, 2.225, 23.563], [4.933, 2.232, 21.979], [4.979, 3.98, 23.934], [4.979, 0.478, 23.934], [4.932, 5.735, 21.978], [9.405, 0.965, 16.239], [7.156, 5.433, 13.511], [2.316, 1.892, 11.141], [2.595, 8.766, 11.638], [2.968, 0.021, 11.152], [0.19, 8.164, 14.134], [0.608, 9.432, 12.484], [6.056, 3.934, 20.342], [4.569, 0.312, 13.82], [4.151, 1.095, 15.645], [2.832, 2.396, 14.764], [0.941, 0.428, 20.261], [6.279, 2.214, 18.404], [0.532, 3.571, 14.271], [0.909, 5.266, 18.217], [8.71, 0.13, 12.429], [1.414, 1.548, 9.379], [2.68, 4.797, 13.358], [5.769, 5.465, 14.924], [3.433, 4.598, 16.423], [5.921, 9.252, 18.34], [6.582, 1.644, 12.318], [2.239, 0.659, 18.733]]}, "structure_after_r2SCAN": {"cell_angstrom": [10.5, 10.5, 29.0], "elements": "O Si O Si O O O Si Si Si Si O O O O O O O Si O O O O O O O O Si Si O O O Si Si Si Si O O O O O Si O Si Si O O Si O O O Si Si Si O O Si O O O O O O O O O O Si Si O O Si O O O Hf Hf O O O O Hf Hf O O Hf O O O Hf Hf O Hf O O O O O O Hf Hf Hf O Hf Hf O O O O O O O O O Hf Hf Hf O O O O Hf Hf O O O Hf O O Hf O Hf Hf O Hf O O O O Hf O O O O Po Po Po Ga O Po O O O Po O O O Po O O O O O O O O Ga", "tags": "00011100100010000111001100100010110000110000111000011111110011111011111012211122112222122111112111222211121111111112222122222211112121212212222211111111111111111111111", "positions_angstrom": [[5.39, 8.342, 5.644], [2.246, 3.444, 5.728], [2.34, 6.485, 7.712], [10.155, 10.427, 11.603], [9.025, 5.39, 10.42], [6.079, 8.807, 14.541], [1.194, 2.421, 5.01], [0.856, 8.887, 6.226], [7.617, 4.835, 9.845], [4.861, 2.137, 6.342], [2.404, 6.354, 6.083], [0.125, 1.775, 7.335], [8.948, 9.25, 14.746], [1.341, 10.381, 5.789], [5.27, 7.155, 7.959], [6.27, 3.005, 6.354], [5.158, 4.375, 8.202], [3.009, 3.525, 9.73], [1.009, 8.71, 16.662], [5.952, 6.727, 12.456], [3.773, 2.955, 5.435], [7.704, 4.504, 8.238], [9.806, 9.742, 10.158], [3.757, 5.958, 11.219], [3.962, 6.274, 5.714], [1.108, 8.76, 7.824], [2.322, 7.959, 10.028], [6.443, 4.4, 7.207], [5.823, 9.786, 6.257], [7.312, 9.922, 5.668], [7.467, 0.318, 10.119], [1.628, 7.661, 5.488], [5.228, 6.634, 11.001], [6.109, 2.902, 11.538], [0.986, 2.712, 8.315], [5.941, 8.342, 8.815], [6.418, 5.698, 6.215], [5.719, 9.681, 7.886], [1.151, 9.328, 15.12], [7.454, -0.016, 16.422], [4.353, 1.982, 7.893], [0.433, 1.247, 5.832], [5.031, 0.62, 5.784], [8.786, 10.09, 6.221], [7.576, 8.312, 14.909], [5.174, 8.072, 10.233], [3.961, 8.473, 12.772], [1.553, 7.498, 8.725], [9.752, 8.802, 5.958], [9.444, 0.815, 5.369], [1.853, 4.984, 5.392], [2.366, 5.712, 12.046], [0.064, 5.224, 9.908], [5.198, 9.353, 13.257], [0.607, 3.596, 16.062], [3.46, 3.805, 19.26], [7.288, 0.259, 11.727], [5.18, 2.499, 10.292], [0.121, 3.906, 8.962], [8.699, 10.322, 7.837], [7.558, 8.375, 9.157], [6.33, 5.769, 10.151], [5.429, 3.857, 12.666], [0.263, 6.614, 9.147], [5.296, 2.557, 15.351], [2.088, 3.343, 7.326], [1.115, 5.056, 11.172], [8.413, 9.776, 9.294], [4.381, 3.169, 9.0], [7.422, 3.591, 10.873], [6.318, 9.561, 12.114], [5.295, 6.881, 6.357], [6.019, 7.129, 20.084], [7.627, 0.139, 23.734], [7.299, 8.889, 21.921], [7.062, 7.178, 18.156], [7.213, 0.035, 18.528], [8.765, 0.31, 19.847], [10.068, 0.144, 23.683], [4.77, 8.895, 21.724], [0.374, 7.216, 20.052], [4.116, 4.071, 14.642], [0.937, 3.638, 22.209], [2.376, 3.637, 23.736], [4.818, 7.143, 23.683], [8.773, 5.389, 23.309], [8.103, 7.131, 13.875], [7.627, 3.638, 23.738], [2.05, 1.888, 21.922], [7.265, 3.569, 18.153], [9.888, 5.334, 16.47], [6.075, 5.326, 18.133], [9.951, 1.96, 19.539], [5.937, 0.183, 20.1], [2.377, 0.138, 23.736], [7.571, 7.534, 16.309], [9.969, 5.142, 14.353], [3.491, 0.062, 19.682], [7.299, 1.89, 21.922], [3.522, 5.388, 23.31], [3.522, 8.887, 23.309], [6.187, 3.64, 22.211], [10.294, 9.353, 17.563], [10.143, 5.324, 19.64], [9.952, 9.023, 19.622], [2.049, 8.889, 21.921], [8.638, 1.768, 17.824], [8.873, 6.146, 18.296], [8.114, 8.644, 19.024], [3.341, 1.719, 17.769], [0.853, 1.757, 18.048], [8.733, 3.698, 19.514], [1.783, 7.127, 12.65], [9.269, 2.127, 14.512], [4.62, 1.918, 19.528], [0.936, 0.139, 22.21], [8.773, 1.889, 23.311], [10.068, 3.644, 23.68], [10.022, 1.896, 21.725], [8.237, 4.263, 16.569], [7.628, 7.138, 23.735], [0.937, 7.139, 22.208], [8.772, 8.888, 23.31], [2.377, 7.137, 23.734], [10.021, 8.898, 21.724], [10.021, 5.398, 21.724], [4.5, 8.766, 19.625], [0.361, 1.372, 11.792], [3.559, 7.045, 19.359], [4.674, 5.412, 19.627], [2.049, 5.387, 21.921], [2.138, 3.493, 17.691], [6.187, 7.139, 22.21], [0.722, 3.582, 20.122], [6.186, 0.138, 22.209], [0.493, 7.196, 16.192], [7.3, 5.388, 21.923], [10.068, 7.144, 23.68], [2.302, 9.258, 17.49], [3.522, 1.888, 23.311], [4.772, 1.894, 21.727], [4.817, 3.643, 23.682], [4.818, 0.14, 23.682], [4.771, 5.397, 21.726], [9.289, 0.683, 16.054], [7.003, 5.376, 13.48], [2.336, 1.875, 11.116], [2.58, 8.807, 11.599], [3.022, 0.04, 11.082], [0.133, 7.967, 13.899], [0.655, 9.348, 12.364], [5.923, 3.596, 20.076], [4.612, 0.314, 13.687], [4.107, 0.994, 15.518], [2.751, 2.227, 14.639], [0.781, 0.097, 20.008], [6.081, 1.862, 18.153], [0.38, 3.321, 14.09], [0.741, 5.03, 17.991], [8.746, -0.002, 12.387], [1.409, 1.554, 9.382], [2.63, 4.674, 13.285], [5.617, 5.421, 14.883], [3.26, 4.402, 16.371], [5.762, 8.93, 18.09], [6.687, 1.622, 12.306], [2.069, 0.347, 18.516]]}, "run_times": ["melt and quench of 2 cells with the learned potential PET-MAD, 64 runs (167 atoms): 2,151 to 11,276 s each on 4 vCPUs (AMD EPYC, Intel Xeon).", "r²SCAN relaxation, 127 runs (167 atoms): 520 to 3,984 s each on 16 vCPUs (AMD EPYC, Intel Xeon).", "HSE06 single point, 4 runs (167 atoms): 663 to 1,108 s each on 16 vCPUs (AMD EPYC, Intel Xeon)."]}